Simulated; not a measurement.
{"formula": "SnSiF6", "space_group": "Fm-3m", "property": "electric field gradients and quadrupole couplings", "method": {"name": "r²SCAN", "program": "dft", "known_error": "In our tests on 74 crystals, 83 quadrupole couplings of various elements lay typically 10% from the measured ones, and within 25% four times in five, though small ones can be far off."}, "notes": ["The gradients are for atoms at rest. Vzz is the tensor's principal value of largest size.", "Spin–orbit coupling is left out, which can move the gradients at and beside Sn. In our tests it moved some heavy elements' by next to nothing, and Bi's in Bi₂Se₃ by over half.", "The remaining notes are on the crystal's structure and ground state.", "The gap of a halide in r²SCAN is typically 25 to 35% too narrow, by our tests."], "caution": "The crystal's structure or ground state is in some doubt; see the notes after the results.", "values": {"sites": {"Sn": {"Vzz_1e21_V_per_m2": 0.0}, "Si": {"Vzz_1e21_V_per_m2": 0.0}, "F": {"Vzz_1e21_V_per_m2": 14.3, "asymmetry": 0.0, "Vzz_axis": "along ⟨100⟩ (towards a neighbouring Si)"}}}, "structure": {"cell": {"a": 8.188}, "sites": [["Sn", "4a", 0, 0, 0], ["Si", "4b", 0.5, 0.5, 0.5], ["F", "24e", 0.293, 0, 0]], "relaxed_in": "r²SCAN", "starting_structure": "a calculated one from the Alexandria database"}, "ground_state": {"method": "r²SCAN", "program": "dft", "energy_above_hull_meV_per_atom": 58, "magnetic_order": "none"}, "notes_on_the_results": {"notes": ["Among the atoms of F, Vzz lies along 3 different directions.", "By Löwdin's projections, F's p orbital along the axis of Vzz holds 1.76 electrons, and the two across it 1.95 each on average. These counts move charge from anions to cations, so they compare only between sites with like neighbours, and to about 0.03 electron. In our tests an imbalance of under 0.2 electron followed the gradient poorly.", "The remaining notes are on the crystal's structure and ground state.", "The crystal lies 58 meV per atom above another structure of this formula, one built by analogy with a form of SnGeF₆, in space group C2/c."]}, "run_times": {"this_property": ["r²SCAN single point with electric field gradients (8 atoms, 7×7×7 k-mesh): 4 s on 4 vCPUs (AMD EPYC).", "r²SCAN single point (8 atoms, 7×7×7 k-mesh): 4 s on 4 vCPUs (AMD EPYC).", "Together these used 32 vCPU-seconds."]}}